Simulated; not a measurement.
{"material": "amorphous SiO₂/largely crystalline HfO₂ with an oxide layer of 75% Ge and 25% Po", "family": "dipole layers between amorphous silica and largely crystalline hafnia", "design": {"dopant": "Po", "codopant": "Ge", "share": 75}, "added_cations_1e14_per_cm2": {"Ge": 5.44, "Po": 1.81}, "method": "Learned potentials made this structure. NEP89 quenched the two films, and PET-MAD relaxed them, and then, with every mass set to 25 u, melted the middle of the stack at 5000 K, held it at 3200 K for 4.5 ps, cooled it to 1400 K in 9 ps and then to 100 K, and relaxed it. r²SCAN at 500 eV (PAW, Γ point, dipole correction) then relaxed it for up to 12 steps, towards 0.12 eV/Å. Atoms tagged 0 stayed where the potentials put them, and those tagged 2 moved as one body. The undoped stacks' and crystalline oxides' values were calculated beforehand in the DFT code, with the same PAW files. A threshold shift is the vacuum step of a blank, which is the same stack with a layer of HfO₂, less this stack's.", "check_against_measurements": "This method missed its check: for six elements, differences between mean shifts were 0.32 V off, where 0.25 was allowed and predicting no change gives 0.44. That supports a large change's direction, and not its size. The other quantities are unchecked. No measured shift was compared for Ge. No measured shift was compared for Po.", "limits": "There is no silicon channel, gate metal or fixed charge, and the layer was put at the interface by hand. The potentials have no explicit long-range electrostatics. PET-MAD's energies favour large dipoles more than r²SCAN's do, so it probably exaggerates differences between layers. The slab's free faces can set its gap. The melt's height is fixed by an assumed volume for each oxide, which the added thickness mostly repeats.", "note": "This is one small glass. Its step scatters from glass to glass by 0.6 to 1.2 V, depending on the layer, so only the mean of many is a prediction. A state's shares are as the DFT code divides it among the atoms, and another division would give other shares.", "zero_of_the_shifts": "The blank only adds HfO₂ to HfO₂, which should shift nothing, yet its vacuum step lies 0.26 ± 0.05 V from that of the stack with no layer, for an unknown cause. So the zero of these shifts is unsure by about that much, and those from the blank were mostly more negative than the measured ones.", "threshold_shift_of_all_cells_V": {"mean": -0.609, "standard_error": 0.074, "cells": 126, "mean_from_the_stack_with_no_layer": -0.348}, "r2SCAN": {"vacuum_step_hafnia_less_silica_eV": -2.928, "slab_gap_eV": 3.24, "highest_filled_state_shares": {"O": 0.96, "Si": 0.01, "Hf": 0.0, "Po": 0.01, "Ge": 0.02}, "lowest_empty_state_shares": {"O": 0.41, "Si": 0.0, "Hf": 0.54, "Po": 0.0, "Ge": 0.04}, "threshold_shift_V": 1.238, "largest_force_left_eV_per_angstrom": 0.126, "dopants": {"Ge": {"effective_coordination_number": 4.21, "oxygen_bond_angstrom": 1.775, "share_of_its_oxygens_on_Si": 0.29, "share_of_its_oxygens_on_Hf": 0.58}, "Po": {"effective_coordination_number": 2.89, "oxygen_bond_angstrom": 2.008, "share_of_its_oxygens_on_Si": 0.0, "share_of_its_oxygens_on_Hf": 0.67}}, "Si_O_Si_bridges": 44, "oxygens_on_one_Si": 9, "O_O_bonds": 0}, "structure_from_the_learned_potentials": {"cell_angstrom": [10.5, 10.5, 29.0], "elements": "O O O O O O O O O Si O O Si Si O Si Si Si O O O O O O O Si O O O O O Si O O O O O O O O O O Si Si Si O Si O O O Si O O O Si Si O O Si Si Si O Si O Si Si O O Si O Si Si O Hf O O O O O O O Hf Hf O O O Hf Hf O Hf O O O Hf Hf O Hf O O O Hf O O O O O O Hf O O O O Hf O O Hf O Hf Hf O O O O Hf O Hf O O O O O Hf O Hf Hf O Hf Hf O Hf O Hf O O O O Po O O O Ge O O Po O O O Ge Ge O O O O Ge Ge Ge O O", "tags": "100100010010101110101101110110001101111000110010000000101110111110110000222121121221112121122211111112121211212221111122122112111222221221222122111111111111111111111111", "positions_angstrom": [[2.229, 2.493, 10.057], [7.977, 2.748, 6.672], [0.426, 9.484, 7.255], [2.465, 9.666, 11.937], [2.584, 2.646, 5.545], [4.185, 0.449, 6.006], [9.515, 9.741, 5.068], [1.36, 5.793, 9.476], [2.039, 4.202, 7.571], [7.746, 1.691, 7.868], [10.322, 9.577, 11.926], [6.371, 1.012, 7.411], [2.391, 1.106, 9.275], [0.568, 9.525, 5.628], [3.732, 2.478, 12.278], [5.384, 5.227, 9.526], [1.672, 5.806, 11.041], [9.56, 9.828, 8.042], [6.331, 10.364, 9.972], [1.297, 8.131, 5.131], [8.548, 6.162, 9.92], [3.866, 0.492, 9.532], [8.597, 4.931, 5.431], [7.967, 8.208, 11.465], [7.538, 2.132, 9.423], [2.194, 2.874, 11.707], [0.085, 3.268, 6.043], [8.854, 7.414, 14.812], [6.029, 6.504, 10.364], [8.351, 9.051, 7.287], [9.152, 0.88, 7.872], [5.559, 10.349, 6.664], [10.139, 4.958, 14.647], [0.378, 5.786, 12.012], [2.138, 6.81, 7.307], [1.244, 0.068, 9.822], [9.421, 9.284, 9.541], [6.206, 1.95, 11.704], [5.719, 6.733, 13.897], [9.245, 4.48, 8.015], [2.243, 1.184, 7.697], [7.773, 6.522, 7.382], [7.523, 6.674, 11.075], [3.403, 8.376, 11.753], [9.147, 3.828, 6.506], [1.614, 5.299, 5.248], [5.163, 3.189, 11.969], [8.038, 7.598, 5.045], [1.598, 0.23, 5.295], [6.657, 4.666, 8.642], [1.607, 3.85, 6.053], [4.051, 5.562, 8.565], [10.165, 6.702, 6.411], [6.602, 9.758, 5.524], [7.06, 1.142, 10.615], [1.216, 6.734, 5.972], [1.349, 3.331, 13.177], [5.743, 3.922, 13.298], [4.926, 9.784, 9.458], [2.69, 1.112, 6.128], [9.069, 5.93, 15.399], [2.586, 7.106, 11.258], [8.935, 9.447, 11.061], [4.479, 8.697, 10.583], [1.143, 10.414, 11.44], [8.066, 5.465, 8.562], [5.075, 4.083, 10.627], [8.284, 0.407, 11.379], [8.619, 6.443, 6.009], [5.19, 9.317, 7.896], [2.451, 5.576, 8.319], [8.099, 9.102, 5.675], [5.544, 3.969, 22.137], [4.074, 7.47, 23.525], [2.779, 2.223, 23.9], [4.869, 9.164, 17.19], [5.221, 9.219, 23.95], [6.949, 5.668, 20.276], [6.942, 0.168, 18.442], [8.074, 3.971, 21.947], [2.735, 1.675, 16.416], [6.661, 5.719, 22.428], [1.41, 2.222, 22.425], [4.175, 2.272, 20.157], [9.456, 5.854, 19.738], [5.458, 6.423, 16.555], [1.411, 9.221, 22.422], [0.472, 5.544, 18.355], [10.472, 2.219, 23.951], [3.233, 0.5, 19.845], [7.689, 5.662, 12.315], [2.78, 9.224, 23.897], [2.778, 5.725, 23.899], [4.074, 0.469, 23.527], [8.331, 4.007, 19.843], [4.682, 3.896, 18.21], [5.812, 5.628, 18.234], [4.454, 0.904, 18.209], [2.508, 4.49, 11.384], [7.196, 4.062, 18.208], [9.894, 9.16, 14.802], [2.824, 7.471, 21.94], [4.203, 6.04, 19.474], [5.219, 5.719, 23.95], [3.089, 7.821, 15.847], [8.029, 5.722, 23.904], [6.998, 2.214, 20.116], [5.925, 2.29, 18.312], [0.294, 3.972, 22.138], [6.976, 9.234, 20.391], [0.295, 7.472, 22.137], [10.473, 9.221, 23.95], [9.325, 7.471, 23.53], [0.922, 0.07, 14.829], [1.748, 5.733, 20.327], [5.058, 7.942, 15.33], [8.689, 0.331, 14.659], [0.535, 9.296, 18.334], [4.073, 3.969, 23.528], [8.074, 0.471, 21.946], [1.418, 7.414, 18.405], [8.031, 2.223, 23.905], [8.076, 7.47, 21.946], [3.225, 4.064, 19.675], [1.934, 4.216, 18.223], [6.662, 2.221, 22.43], [9.954, 3.65, 18.498], [1.738, 9.293, 20.317], [4.356, 9.156, 19.782], [2.824, 0.471, 21.941], [5.546, 0.471, 22.138], [9.327, 0.47, 23.529], [0.296, 0.471, 22.134], [1.41, 5.723, 22.424], [2.842, 7.49, 19.861], [5.221, 2.22, 23.955], [6.662, 9.221, 22.427], [8.358, 0.375, 19.867], [5.548, 7.47, 22.137], [9.324, 3.97, 23.532], [8.03, 9.223, 23.903], [8.162, 7.427, 19.914], [2.822, 3.971, 21.943], [10.472, 5.721, 23.952], [6.421, 1.798, 16.413], [10.096, 0.71, 18.53], [6.754, 0.783, 14.664], [7.674, 5.066, 15.163], [2.328, 10.202, 18.04], [9.415, 9.012, 19.624], [0.897, 4.98, 13.504], [2.363, 5.713, 14.122], [10.136, 8.954, 16.71], [2.398, 1.286, 14.447], [9.644, 5.966, 16.931], [3.926, 10.363, 15.083], [1.68, 2.117, 20.073], [5.847, 9.236, 18.71], [3.646, 0.096, 16.841], [6.478, 9.348, 15.011], [0.808, 8.014, 13.943], [1.311, 1.383, 12.06], [3.753, 8.097, 13.328], [6.693, 5.358, 13.738], [2.349, 7.448, 14.349], [0.169, 2.224, 19.2], [9.411, 2.193, 20.448], [6.714, 7.645, 18.515]]}, "structure_after_r2SCAN": {"cell_angstrom": [10.5, 10.5, 29.0], "elements": "O O O O O O O O O Si O O Si Si O Si Si Si O O O O O O O Si O O O O O Si O O O O O O O O O O Si Si Si O Si O O O Si O O O Si Si O O Si Si Si O Si O Si Si O O Si O Si Si O Hf O O O O O O O Hf Hf O O O Hf Hf O Hf O O O Hf Hf O Hf O O O Hf O O O O O O Hf O O O O Hf O O Hf O Hf Hf O O O O Hf O Hf O O O O O Hf O Hf Hf O Hf Hf O Hf O Hf O O O O Po O O O Ge O O Po O O O Ge Ge O O O O Ge Ge Ge O O", "tags": "100100010010101110101101110110001101111000110010000000101110111110110000222121121221112121122211111112121211212221111122122112111222221221222122111111111111111111111111", "positions_angstrom": [[2.311, 2.495, 10.123], [7.977, 2.748, 6.672], [0.426, 9.484, 7.255], [2.515, 9.665, 11.951], [2.584, 2.646, 5.545], [4.185, 0.449, 6.006], [9.515, 9.741, 5.068], [1.374, 5.711, 9.513], [2.039, 4.202, 7.571], [7.746, 1.691, 7.868], [10.378, 9.583, 11.94], [6.371, 1.012, 7.411], [2.421, 1.134, 9.279], [0.568, 9.525, 5.628], [3.852, 2.456, 12.334], [5.39, 5.233, 9.526], [1.67, 5.748, 11.083], [9.56, 9.828, 8.042], [6.308, 10.374, 10.048], [1.297, 8.131, 5.131], [8.534, 6.129, 9.952], [3.898, 0.526, 9.517], [8.597, 4.931, 5.431], [7.995, 8.24, 11.449], [7.534, 2.129, 9.421], [2.308, 2.826, 11.787], [0.085, 3.268, 6.043], [9.095, 7.327, 15.044], [6.028, 6.524, 10.362], [8.351, 9.051, 7.287], [9.152, 0.88, 7.872], [5.559, 10.349, 6.664], [10.42, 4.918, 14.854], [0.429, 5.683, 12.14], [2.138, 6.81, 7.307], [1.273, 0.117, 9.862], [9.465, 9.276, 9.541], [6.322, 2.003, 11.757], [5.798, 6.681, 14.38], [9.245, 4.48, 8.015], [2.243, 1.184, 7.697], [7.773, 6.522, 7.382], [7.514, 6.714, 11.074], [3.401, 8.356, 11.671], [9.147, 3.828, 6.506], [1.614, 5.299, 5.248], [5.256, 3.215, 12.005], [8.038, 7.598, 5.045], [1.598, 0.23, 5.295], [6.657, 4.666, 8.642], [1.607, 3.85, 6.053], [4.051, 5.562, 8.565], [10.165, 6.702, 6.411], [6.602, 9.758, 5.524], [7.095, 1.152, 10.635], [1.216, 6.734, 5.972], [1.579, 3.275, 13.374], [5.786, 3.993, 13.339], [4.932, 9.802, 9.441], [2.69, 1.112, 6.128], [9.248, 5.805, 15.541], [2.5, 7.109, 11.26], [8.996, 9.463, 11.062], [4.424, 8.654, 10.462], [1.198, 10.436, 11.476], [8.066, 5.465, 8.562], [5.112, 4.11, 10.666], [8.341, 0.419, 11.363], [8.619, 6.443, 6.009], [5.19, 9.317, 7.896], [2.451, 5.576, 8.319], [8.099, 9.102, 5.675], [5.501, 3.856, 22.572], [4.032, 7.357, 23.96], [2.736, 2.11, 24.334], [4.708, 9.055, 17.666], [5.178, 9.106, 24.385], [6.925, 5.542, 20.72], [6.85, 0.05, 18.869], [8.031, 3.858, 22.382], [2.613, 1.608, 16.649], [6.618, 5.606, 22.863], [1.367, 2.109, 22.86], [4.055, 2.128, 20.72], [9.382, 5.78, 20.019], [5.434, 6.154, 17.084], [1.369, 9.108, 22.857], [0.42, 5.429, 18.648], [10.43, 2.106, 24.386], [3.204, 0.415, 20.263], [7.636, 5.821, 12.405], [2.737, 9.111, 24.332], [2.735, 5.612, 24.333], [4.032, 0.356, 23.962], [8.315, 3.895, 20.268], [4.694, 3.706, 18.757], [5.763, 5.442, 18.794], [4.38, 0.937, 18.555], [2.537, 4.464, 11.482], [7.205, 3.947, 18.621], [10.11, 9.066, 14.988], [2.782, 7.358, 22.375], [4.139, 5.898, 19.981], [5.176, 5.606, 24.385], [3.289, 7.774, 15.846], [7.986, 5.609, 24.339], [6.986, 2.084, 20.466], [6.024, 2.138, 18.571], [0.251, 3.859, 22.573], [6.955, 9.14, 20.835], [0.252, 7.359, 22.572], [10.43, 9.108, 24.385], [9.282, 7.358, 23.965], [1.006, 0.109, 14.892], [1.668, 5.635, 20.769], [5.242, 7.723, 15.938], [8.738, 0.108, 14.806], [0.51, 9.193, 18.678], [4.03, 3.856, 23.963], [8.032, 0.358, 22.38], [1.376, 7.299, 18.792], [7.988, 2.11, 24.34], [8.033, 7.357, 22.381], [3.167, 3.917, 20.126], [1.928, 4.144, 18.633], [6.619, 2.108, 22.865], [9.93, 3.538, 18.938], [1.687, 9.168, 20.728], [4.318, 9.091, 20.252], [2.781, 0.358, 22.376], [5.504, 0.358, 22.573], [9.284, 0.357, 23.964], [0.253, 0.358, 22.569], [1.367, 5.61, 22.859], [2.751, 7.352, 20.299], [5.178, 2.107, 24.39], [6.62, 9.108, 22.862], [8.292, 0.267, 20.297], [5.506, 7.357, 22.572], [9.282, 3.857, 23.966], [7.987, 9.11, 24.338], [8.112, 7.341, 20.336], [2.779, 3.858, 22.378], [10.429, 5.608, 24.387], [6.612, 1.675, 16.729], [10.013, 0.595, 18.956], [6.817, 0.463, 15.079], [7.861, 4.985, 15.168], [2.271, 10.178, 18.427], [9.346, 8.882, 19.934], [1.094, 4.935, 13.611], [2.576, 5.702, 14.132], [10.368, 8.963, 16.929], [2.516, 1.279, 14.644], [9.716, 5.762, 17.128], [4.086, 10.433, 15.468], [1.614, 2.018, 20.488], [5.75, 9.125, 19.129], [3.571, 0.099, 17.189], [6.674, 9.17, 15.84], [1.068, 8.045, 14.077], [1.4, 1.384, 12.148], [3.933, 8.047, 13.173], [6.761, 5.377, 13.85], [2.652, 7.439, 14.278], [0.106, 2.096, 19.624], [9.383, 2.081, 20.906], [6.617, 7.537, 18.976]]}, "run_times": ["melt and quench of 2 cells with the learned potential PET-MAD, 64 runs (168 atoms): 3,401 to 5,595 s each on 4 vCPUs (AMD EPYC, Intel Xeon).", "r²SCAN relaxation, 128 runs (168 atoms): 415 to 2,333 s each on 16 vCPUs (AMD EPYC, Intel Xeon).", "HSE06 single point, 4 runs (168 atoms): 967 to 1,011 s each on 16 vCPUs (AMD EPYC)."]}